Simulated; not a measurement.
{"formula": "Sc6Zr2Ti", "space_group": "P4_2/mnm", "property": "magnetic ground state among collinear orders", "method": {"name": "r²SCAN", "program": "dft", "known_error": "On metals with no moment on V to Ni or in an f shell in our tests, it told rightly whether a magnet has a net moment or is an antiferromagnet in 4 of 7, gave moments to 7 of 18 that have no magnetic order, and made weak magnets' moments several times too large. Its competing phases and elements may have used any of our builds. Put on one zero, their energies agreed within 0.13 meV per atom in nine of ten, but about one magnetic run in fifty ended in another state."}, "notes": ["The moments are spins alone, and a site's is that within a sphere whose radius is about 0.4 of its atom's shortest bond.", "A label such as Sc1 counts that element's sites, in the structure's order.", "r²SCAN can give a metal moments that are too large, or that the real one lacks, and can choose the wrong order."], "caution": "Some of these results are doubtful; see the notes after them.", "values": {"magnetic_order": "antiferromagnetic", "kind_of_order_is_decided_in_this_method": true, "net_moment_μB_per_formula_unit": 0.0, "site_moments_μB": {"Sc1": [0.13, -0.13], "Sc2": [0.12, -0.12], "Zr": [0.35, -0.35], "Ti": [1.05, -1.05]}, "list_of_orders": [{"order": "the ground state's order (spins opposed in all of the Ti–Zr pairs at 3.11 Å, none of the Ti–Ti pairs at 4.51 Å and none of the Ti–Zr pairs at 4.70 Å)", "energy_meV_per_magnetic_atom": -34}, {"order": "Ti opposed to Zr (spins opposed in all of the Ti–Zr pairs at 3.11 Å, none of the Ti–Ti pairs at 4.51 Å and all of the Ti–Zr pairs at 4.70 Å) (0.8 μB on Ti)", "energy_meV_per_magnetic_atom": -27}, {"order": "spins opposed in all of the Ti–Ti pairs at 4.51 Å (no moment on Zr and 0.5 μB on Ti)", "energy_meV_per_magnetic_atom": -6.0}, {"order": "no moments", "energy_meV_per_magnetic_atom": 0}]}, "structure": {"cell": {"a": 9.7, "c": 4.524}, "sites": [["Sc", "4f", 0.3393, 0.3393, 0], ["Sc", "8i", -0.002, 0.6764, 0], ["Zr", "4g", 0.3411, 0.6589, 0], ["Ti", "2a", 0, 0, 0]], "relaxed_in": "r²SCAN", "starting_structure": "a calculated one from the Alexandria database"}, "ground_state": {"method": "r²SCAN", "program": "dft", "energy_above_hull_meV_per_atom": 88}, "notes_on_the_results": {"notes": ["By their coarse meshes of k-points, the list's energies can be several meV off.", "Spins are parallel out to 4.52 Å, and opposed in all of the Ti–Ti pairs at 7.22 Å and in none at 9.05 Å. The spins form alternating (100) layers, 4.9 Å apart.", "This is the lowest state found from 13 collinear starts. The list's distances and energies, per Ti, are from rougher runs with fewer k-points, on the structure relaxed from parallel spins. With the two compared states relaxed and with the full k-points, this state lies 42 meV per Ti below the state without moments."]}}